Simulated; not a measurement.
{"formula": "Fe2Pd9Ag", "space_group": "P4/mmm", "property": "magnetic ground state among collinear orders", "method": {"name": "r²SCAN", "program": "dft", "known_error": "On metals of V to Ni other than oxides and halides in our tests, it told rightly whether a magnet has a net moment or is an antiferromagnet in 82 of 96, made strong magnets' net moments 14% too large on average, and gave moments to 13 of 22 that have no magnetic order. Its competing phases and elements may have used any of our builds. Put on one zero, their energies agreed within 0.13 meV per atom in nine of ten, but about one magnetic run in fifty ended in another state."}, "notes": ["The moments are spins alone, and a site's is that within a sphere whose radius is about 0.4 of its atom's shortest bond.", "A label such as Pd1 counts that element's sites, in the structure's order.", "Moments that are too large can reverse the polarisation's sign, as they do in iron.", "r²SCAN puts the magnetic metals Cr, Fe and Co too low in energy beside many of their compounds, so one that has been made can seem unstable, most of all where that element is among its competing phases.", "In our tests r²SCAN made most magnetic metals' net moments too large, a few by over half. A weak moment can be several times too large, and even a large one may not be real."], "caution": "Some of these results are doubtful; see the notes after them.", "values": {"magnetic_order": "ferromagnetic", "kind_of_order_is_decided_in_this_method": true, "net_moment_μB_per_formula_unit": 9.59, "magnetisation_T": 0.63, "site_moments_μB": {"Fe": 3.55, "Pd1": 0.23, "Pd2": 0.36, "Pd3": 0.35, "Pd4": 0.32}, "spin_polarisation_at_fermi_level_percent": -52, "list_of_orders": [{"order": "parallel spins", "energy_meV_per_magnetic_atom": 0}, {"order": "spins opposed in none of the Fe–Fe pairs at 3.90 Å, none at 5.52 Å and all at 7.73 Å", "energy_meV_per_magnetic_atom": 11.1}, {"order": "spins opposed in 1/5 of the Fe–Fe pairs at 3.90 Å, half at 5.52 Å and none at 7.73 Å", "energy_meV_per_magnetic_atom": 48}, {"order": "spins opposed in 1/5 of the Fe–Fe pairs at 3.90 Å, 3/8 at 5.52 Å and none at 7.73 Å", "energy_meV_per_magnetic_atom": 76}, {"order": "spins opposed in all of the Fe–Fe pairs at 3.90 Å, none at 5.52 Å and none at 7.73 Å", "energy_meV_per_magnetic_atom": 189}]}, "structure": {"cell": {"a": 3.902, "c": 11.626}, "sites": [["Fe", "2g", 0, 0, 0.3324], ["Pd", "1c", 0.5, 0.5, 0], ["Pd", "2e", 0, 0.5, 0.5], ["Pd", "2h", 0.5, 0.5, 0.3379], ["Pd", "4i", 0, 0.5, 0.1764], ["Ag", "1a", 0, 0, 0]], "relaxed_in": "r²SCAN", "starting_structure": "a calculated one from the Alexandria database"}, "ground_state": {"method": "r²SCAN", "program": "dft", "energy_above_hull_meV_per_atom": 18}, "notes_on_the_results": {"notes": ["By their coarse meshes of k-points, the list's energies can be several meV off.", "The polarisation is averaged over about 0.1 eV, and is negative since it favours the minority spin.", "This is the lowest state found from 15 collinear starts. The list's distances and energies, per Fe, are from rougher runs with fewer k-points, on the structure relaxed from parallel spins. With the full k-points, and relaxed only where that promised a gain, the best other state lies 21 meV per Fe higher. The list leaves out further states, from +88 up."]}}